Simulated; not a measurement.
{"formula": "RbCuCdSe2", "space_group": "Cmme", "property": "Bader charges", "method": {"name": "r²SCAN+rVV10, with Bader's analysis of the density", "program": "our DFT code", "known_error": "In our tests on over 100 crystals, our DFT code's and VASP's mean charges of an element differed by 0.01 e in the median, and by about 0.3 e at most, in perchlorates, where our DFT code's match a calculation with all the electrons."}, "notes": ["A Bader charge is not an oxidation state: in a salt it's usually smaller, and in an alloy it also counts how the atoms share the space.", "Our own script averages the atoms' charges, and gives any maximum of the density on a bond between two like atoms of a non-metal or metalloid to those atoms.", "The remaining notes are on the crystal's structure and ground state.", "r²SCAN+rVV10 puts Cu's and Ag's filled d levels too high, so such a compound's gap is typically 0.6 to 1.1 eV too narrow, and can close."], "structure": {"cell": {"a": 6.465, "b": 14.333, "c": 5.856}, "sites": [["Rb", "4g", 0, 0.25, 0.2426], ["Cu", "4c", 0, 0, 0], ["Cd", "4b", 0.25, 0, 0.5], ["Se", "8m", 0, 0.1153, 0.7377]], "relaxed_in": "r²SCAN+rVV10", "starting_structure": "a calculated one from the Alexandria database"}, "values": {"mean_charges_e": {"Rb": 0.82, "Cu": 0.25, "Cd": 0.74, "Se": -0.91}, "mean_basin_volumes_Å3": {"Rb": 28.5, "Cu": 18.9, "Cd": 19.7, "Se": 34.2}}, "ground_state": {"method": "r²SCAN+rVV10", "program": "our DFT code", "energy_above_hull_meV_per_atom": 41, "magnetic_order": "none"}, "notes_on_the_results": {"notes": ["The remaining notes are on the crystal's structure and ground state.", "The crystal's relaxation began in space group P2/c with 10 atoms in the primitive cell, and ended within 0.03 Å of the higher symmetry of space group Cmme."]}, "run_times": {"this_property": ["Our DFT code, r²SCAN+rVV10 single point with Bader charges (10 atoms, 150 k-points): 16 s on 16 vCPUs (Intel Xeon)."]}}